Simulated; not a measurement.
{"formula": "CaY2ScAs4", "space_group": "P2/m", "property": "Bader charges", "method": {"name": "r²SCAN, with Bader's analysis of the density", "program": "our DFT code", "known_error": "In our tests on over 100 crystals, our DFT code's and VASP's mean charges of an element differed by 0.01 e in the median, and by about 0.3 e at most, in perchlorates, where our DFT code's match a calculation with all the electrons."}, "notes": ["A Bader charge is not an oxidation state: in a salt it's usually smaller, and in an alloy it also counts how the atoms share the space.", "Our own script averages the atoms' charges, and gives any maximum of the density on a bond between two like atoms of a non-metal or metalloid to those atoms.", "Electrons between the atoms, as in an electride, count as an atom's unless the density has a maximum there."], "structure": {"cell": {"a": 7.03, "b": 4.078, "c": 7.103, "beta": 109.48}, "sites": [["Ca", "1a", 0, 0, 0], ["Y", "1e", 0.5, 0.5, 0], ["Y", "1g", 0.5, 0, 0.5], ["Sc", "1f", 0, 0.5, 0.5], ["As", "2m", 0.2418, 0, 0.7377], ["As", "2n", 0.2495, 0.5, 0.2608]], "relaxed_in": "r²SCAN", "starting_structure": "a calculated one from the Alexandria database"}, "values": {"mean_charges_e": {"Ca": 1.4, "Y": 1.81, "Sc": 1.71, "As": -1.68}, "mean_basin_volumes_Å3": {"Ca": 13.3, "Y": 15.6, "Sc": 11.8, "As": 33.9}}, "ground_state": {"method": "r²SCAN", "program": "our DFT code", "energy_above_hull_meV_per_atom": 87, "magnetic_order": "none"}, "run_times": {"this_property": ["Our DFT code, r²SCAN single point with Bader charges (8 atoms, 432 k-points): 22 s on 16 vCPUs (Intel Xeon)."]}}